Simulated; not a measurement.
{"fragment": "CH3C(C)C(CH2)CH2", "formula": "C6H7", "face": "RuAl(100)", "about": "Part of a network of reactions for the thermal atomic layer deposition of RuAl on itself. The slab was cut from the crystal at rev-vdW-DF2's lattice (a = 2.993 Å), and is 8.8 Å thick, with its lowest 57% of atoms held and Al outermost. In rev-vdW-DF2 it had the lowest surface energy of 8 endings of 5 low-index faces that aren't polar, each in its smallest cell, at chemical potentials midway between those of the film's equilibria with its two neighbouring solids. In rev-vdW-DF2's tests of this slab with Cl, CO and an adatom, a finer k-mesh than the energies' moved an energy of adsorption by up to 0.02 eV (0.9%), a wider cell (where the site was the same) by 0.02 eV (0.9%), and more held layers by 0.02 eV (1.2%), where the percentages are of those energies' mean size.", "method": "Plane-wave PAW DFT. rev-vdW-DF2 made the structures and vibrations, from starts that learned potentials proposed, and r²SCAN+rVV10, optB88-vdW and RPBE are single points on those structures. optB88-vdW is close kin to rev-vdW-DF2, so their agreement shows little, and RPBE has no dispersion, so it binds large fragments too weakly. A star marks what is adsorbed. Each fragment is alone in its cell on a clean face, where a film that grows is crowded and rough. Energies are electronic, with no zero-point energy unless they say so. The slab is Al48Ru36, with its lowest 48 atoms held, in a cell of 1.07 nm² by 27.5 Å, with a dipole correction. Its k-mesh is 2×2 shifted for structures and 3×3 for energies, which are extrapolated from a Gaussian smearing of 0.2 eV. Each energy had a search for lower electronic states. rev-vdW-DF2's also tested for a magnet, and the other methods have spin only where it found one. Free molecules and solids were relaxed in rev-vdW-DF2 too, in cells and meshes of their own, and each method has one cutoff for them and the slab. Atoms count as bonded within 1.22 times the sum of their covalent radii plus 0.1 Å, and hollows of different stacking aren't told apart. Wavenumbers are with the slab held still, so by the reduced mass the stretch of a bond to one of its atoms is too low, by up to about half where that atom is much the lighter.", "search": "The learned potential PET-MAD relaxed 112 starts, which were made by docking it at random sites. It then tried 96 changes to the lowest. Another learned potential relaxed 144 more starts. DFT relaxed 5 of the proposed structures.", "known_errors": ["Against 9 binding energies of H, O and small molecules on Ru, Rh and Ir, derived from measurements, the mean absolute error was 0.33 eV (29% of the mean size) in rev-vdW-DF2, 0.49 (43%) in r²SCAN+rVV10, 0.33 (29%) in optB88-vdW and 0.29 (25%) in RPBE. In rev-vdW-DF2, all of them were too strong. RPBE's error is mostly that of NH₃ and two alkanes, which it binds too weakly or not at all. In rev-vdW-DF2, 7 differences between them of over 0.2 eV (0.61 on average) were 25% off, and 100% had the right sign. So rev-vdW-DF2 missed our pass mark (0.2 eV and 25%, with differences under 50% off and 85% right in sign). Trends between faces are barely tested. No measured case had a halogen, a precursor or a large ligand, or was on Mo or a compound.", "A random 75 early fragments were searched again, about three times as hard and from another seed. In rev-vdW-DF2 that found a state over 0.1 eV lower (3% of a mean formation energy) in 6 of them, by at most 0.8 eV. The larger ones among them had had about 50 to 65 starts on PET-MAD, where later ones have 112."], "first_starts_that_became_something_else_on_PET-MAD": {"cyclo[C(CH2)2C(CH3)C]*": 4, "cyclo[C(CH2)C(CH3)CCH2]*": 4, "cyclo[C(C(C)(CH3))CH2CH2]*": 3, "CH3CCC(CH2)CH2*": 1, "others": 1}, "formation_energy_eV": {"reaction": "6 CH4(g) → CH3C(C)C(CH2)CH2* + 8.5 H2(g)", "rev-vdW-DF2": 6.15, "r²SCAN+rVV10": 6.95, "optB88-vdW": 6.1, "RPBE": 8.04, "range": "1.94 eV, 28% of their mean size (0.85 eV without RPBE)", "signs": "agree"}, "in_rev-vdW-DF2": {"bonded": "C to 2 Al and 2 Ru; C to 1 Al (×2)", "bonds_to_the_slab_Å": {"C1–Al(s)": [1.97, 1.97], "C1–Ru(s)": [2.04, 2.21], "C8–Al(s)": [2.2], "C11–Al(s)": [2.2]}, "own_bonds_Å": {"C1–C2": 1.4, "C2–C3": 1.5, "C2–C7": 1.5, "C7–C8": 1.42, "C7–C11": 1.42}, "bader_charge_e": -2.17, "bader_charges_e": {"C1": -1.25, "C2": -0.1, "C3": 0.02, "C7": -0.02, "C8": -0.45, "C11": -0.45}, "work_function_eV": {"clean": 3.36, "with_it": 3.15}, "d_band_centre_of_the_bonded_atoms_when_clean_eV": -1.24, "largest_move_of_a_slab_atom_Å": 0.4, "wavenumbers_cm-1": "80 123 144 172 196 232 253 275 337 405 515 524 660 664 715 721 744 749 877 947 977 991 1001 1118 1302 1319 1332 1346 1412 1431 1434 1450 2907 2952 2990 2995 2995 3070 3072", "poses_and_their_eV_above_it_on_the_structures_mesh": [["C to 2 Al and 2 Ru; C to 1 Al (×2)", 0.0], ["C to 2 Al and 1 Ru; C to 1 Al (×2)", 0.11], ["C to 2 Al and 1 Ru; C to 1 Al (×2)", 0.28], ["C to 2 Al; C to 1 Al (×2)", 0.3]], "structure_Å": "C1 0.00 0.00 0.55; C2 -0.22 0.15 1.92; C3 0.62 -0.41 3.03; H4 1.46 -0.99 2.62; H5 0.03 -1.07 3.69; H6 1.02 0.39 3.67; C7 -1.43 0.95 2.29; C8 -2.68 0.29 2.32; H9 -3.52 0.83 2.75; H10 -2.67 -0.79 2.54; C11 -1.29 2.36 2.31; H12 -0.30 2.76 2.54; H13 -2.12 2.93 2.75; Ru(s) -0.95 0.63 -1.15; Ru(s) 1.39 -0.93 -0.91; Al(s) 1.30 1.40 0.09; Al(s) -0.79 -1.74 0.09; Al(s) -3.08 0.24 0.15; Al(s) -1.40 2.75 0.15"}, "run_times": ["a search for a fragment's poses with the learned potential PET-MAD (97 atoms): 683 s on 16 vCPUs (AMD EPYC).", "relaxations with a learned potential, and not DFT (97 atoms): 11 s on one shared H100.", "rev-vdW-DF2 relaxation of a slab, 6 runs (84 to 97 atoms): 28 to 164 s each on 16 vCPUs (AMD EPYC).", "rev-vdW-DF2 single point on a slab, with a search for lower electronic states, 3 runs (84 to 97 atoms): 16 to 396 s each on 16 vCPUs (AMD EPYC).", "r²SCAN+rVV10 single point on a slab, with a search for lower electronic states, 2 runs (84 to 97 atoms): 105 to 190 s each on 16 vCPUs (AMD EPYC).", "optB88-vdW single point on a slab, with a search for lower electronic states, 2 runs (84 to 97 atoms): 30 to 60 s each on 16 vCPUs (AMD EPYC).", "RPBE single point on a slab, with a search for lower electronic states, 2 runs (84 to 97 atoms): 25 to 49 s each on 16 vCPUs (AMD EPYC).", "rev-vdW-DF2 force constants of an adsorbate by finite differences in the DFT code, 3 runs (97 atoms): 474 to 666 s each on 16 vCPUs (AMD EPYC)."]}